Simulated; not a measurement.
{"formula": "Cs3U2O6(PO4)", "space_group": "C2/c", "property": "surface energy and band edges", "of": {"face": "(1 1 -1)", "terminations": ["O, with CsU at 0.36 Å beneath it as cut", "Cs, with Cs at 0.50 Å and 3 O at 0.82 Å beneath it as cut"]}, "method": {"name": "r²SCAN on a slab", "program": "dft"}, "notes": ["The cut breaks 17.6 Cs–O (3.00 to 3.72 Å) and 2.1 U–O (2.16 to 2.29 Å) bonds per nm², for the two new faces together.", "The slab's two sides differ, so its energy and stress are their means, and any pair of numbers is in the order of the terminations.", "The slab is bare and stoichiometric. A learned potential (PET-OMat) chose its cut.", "The values leave out spin–orbit coupling.", "The remaining notes are on the crystal's structure and ground state.", "Where empty 5f levels set the gap, that in r²SCAN can be far narrower than a hybrid functional's, and we haven't tested it against measurement.", "With spin–orbit coupling a gap in r²SCAN is usually too narrow, so it needn't be nearer the real one than the gap without."], "caution": "Some of these results are doubtful; see the notes after them.", "values": {"mean_surface_energy_J_per_m2": null, "ionisation_energy_eV": null, "electron_affinity_eV": null}, "structure": {"cell": {"a": 13.662, "b": 8.174, "c": 12.469, "beta": 114.49}, "sites": [["Cs", "4a", 0, 0, 0], ["Cs", "8f", 0.2027, 0.2117, 0.3179], ["U", "4b", 0, 0.5, 0], ["U", "4c", 0.25, 0.25, 0], ["P", "4e", 0, 0.737, 0.25], ["O", "8f", 0.0422, 0.3683, 0.676], ["O", "8f", 0.0695, 0.3331, 0.4577], ["O", "8f", 0.0936, 0.1546, 0.8334], ["O", "8f", 0.1477, 0.3606, 0.0708], ["O", "8f", 0.2427, 0.057, 0.0735]], "relaxed_in": "r²SCAN", "starting_structure": "a calculated one from the Materials Project", "slab": {"atoms": 96, "thickness_A": 19.6, "surface_cell": {"a": 7.96, "b": 12.17, "gamma": 86.8}}}, "ground_state": {"method": "r²SCAN", "program": "dft", "energy_above_hull_meV_per_atom": 0, "magnetic_order": "none"}, "notes_on_the_results": {"notes": ["As cut, the slab has an electric field inside, from a polar cut or from charge that passes between its sides, and it wasn't relaxed. Another termination of this face needn't have one. Such a field tilts a slab's levels, and makes its energy depend on its thickness. So its figures are unreliable, and none is given as a value."], "on_the_method": {"known_error": "None applies, since it gives no value."}}, "run_times": {"this_property": ["The learned potential PET-OMat, first guess at the structure, which DFT may not use (32 atoms): 11 s on 4 vCPUs (AMD EPYC).", "The learned potential PET-OMat, screening and relaxations of candidate slabs, 5 runs (at most 128 atoms): from 2.2 min (1 face) to 17 min (13 faces) on 16 vCPUs (Intel Xeon), summing to 36 min.", "r²SCAN single point, 30 runs: from 12 s (32 atoms, 3×3×3 k-mesh) to 6.8 min (96 atoms, 35 k-points, cell with vacuum) on 16 vCPUs (AMD EPYC), summing to 69 min.", "r²SCAN single point, 3 runs (32 atoms, 24 k-points): 29 to 46 s each on 4 vCPUs, summing to 1.8 min.", "r²SCAN single point, 2 runs (192 atoms, 20 k-points, cell with vacuum): 12 to 13 min each on 32 vCPUs (AMD EPYC).", "r²SCAN relaxation in a fixed cell, 4 runs (4 k-points, cell with vacuum): from 60 s (64 atoms, 7 steps) to 7.4 min (192 atoms, 7 steps) on 16 vCPUs (AMD EPYC), summing to 14 min.", "r²SCAN single point with band energies, 2 runs (bands at 14 k-points, cell with vacuum): 2.0 min (96 atoms, 6 k-points) and 9.3 min (192 atoms, 4 k-points) on 16 vCPUs (AMD EPYC).", "r²SCAN single point with band energies, 2 runs (32 atoms, bands at 1 k-point): 17 s (15 k-points) and 20 s (18 k-points) on 4 vCPUs (AMD EPYC).", "HSE06 single point with band energies (32 atoms, 18 k-points, bands at 5 k-points): 3.8 min on 32 vCPUs (AMD EPYC).", "HSE06 single point (64 atoms, 2 k-points, cell with vacuum): 13 min on 16 vCPUs (AMD EPYC).", "HSE06 single point, out of memory (128 atoms, 4 k-points, cell with vacuum): 23 s on 16 vCPUs (AMD EPYC).", "Together these used 54 vCPU-hours.", "These runs were for 8 cuts of its faces together."]}}